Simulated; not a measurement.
{"title": "Ge₂H₆(g) → Ge₂H₅* + H*, at neighbouring atoms of two dimers in one row (bare Ge and bare Ge) on Si(001)-2×1", "sort": "dissociative adsorption", "process": "epitaxy on Si from the vapour, or its doping, pretreatment or contamination", "equation": "Ge₂H₆(g) → Ge₂H₅* + H*", "surface": "Si(001)-2×1: rows of dimers, eight to a cell. It is clean. The site is neighbouring atoms of two dimers in one row (Ge and Ge), which are bare. In the equation, * marks a group on the surface.", "molecules": ["digermane"], "series": [{"series": "dissociative adsorption, as the reaction changes (crystal: Si; face: (001)-2×1; cover of the other sites: none; at neighbouring atoms of two dimers in one row (bare Ge and bare Ge))", "what_changes": "the reaction", "here": "Ge₂H₆(g) → Ge₂H₅* + H*"}, {"series": "dissociative adsorption, as the site's atoms change (reaction: Ge₂H₆(g) → Ge₂H₅* + H*; crystal: Si; face: (001)-2×1; cover of the other sites: none; site: neighbouring atoms of two dimers in one row)", "what_changes": "the site's atoms", "here": "at neighbouring atoms of two dimers in one row (bare Ge and bare Ge)"}, {"series": "dissociative adsorption, as the site changes (reaction: Ge₂H₆(g) → Ge₂H₅* + H*; crystal: Si; face: (001)-2×1; cover of the other sites: none; site's atoms: Ge and Ge)", "what_changes": "the site", "here": "at neighbouring atoms of two dimers in one row (bare Ge and bare Ge)"}], "method": {"slab": "The slab has 7 atomic layers, and was built at the bulk's r²SCAN+rVV10 lattice constants. Its lowest two layers are held, as is the underside's ending of H. The top's reconstruction and cover were chosen, and weren't tested against others. For this record DFT relaxed all but the 64 held atoms of the slab's 144 (Ge₂Si₁₁₀H₃₂), in a periodic cell of 15.37 by 15.37 Å at 90° (2.36 nm²) that is 27.5 Å high.", "dft": "Plane-wave PAW DFT in our DFT code, with a cutoff of 510 eV (around which the plane waves fade out), the single k-point (0.25, 0.25), Gaussian smearing of 0.02 eV and a dipole correction. Each gas is one molecule in a box, at the same cutoff. Structures were converged on r²SCAN+rVV10's own forces, to 0.03 eV/Å unless a doubt says otherwise, by our optimiser, in which a learned potential only chooses the next point. Each energy is then a single point with a search for lower electronic states, magnetic ones included. The values in HSE06-D3(BJ), rev-vdW-DF2 and RPBE are such single points on r²SCAN+rVV10's structures, and not those methods' own minima or saddles. RPBE has no dispersion term, so can put a state that dispersion binds, as it does a large adsorbed molecule, far too high.", "search": "Paths were searched with the potential PET-MAD (PET-MAD-S 1.6, learned from r²SCAN without spin), with D3(BJ) added. From 2 choices of reacting atoms it relaxed 112 poses with the bonds half made, tried to climb from 18 of them to saddles, and drove the bonds from 10 other starts, and found 7 paths, repeats included. 3 of the lowest paths were then tried in DFT. The record gives one that runs downhill from the gas if there is one, and otherwise the lowest, preferring those without side reactions. Each saddle has a negative curvature in DFT, and was followed down on both sides. A lower path, or another reaction altogether, may exist. Any barrier between the gas and the path's start wasn't searched for in DFT.", "zero_point_terms": "They are harmonic, from the vibrations of 15 atoms at and around the reacting bonds, with all the others held. Each is for r²SCAN+rVV10's own states, and needn't suit a method whose value is between others.", "warnings": "The optimiser's points go through the program's interface for dynamics, which can warn of a trajectory's energy whenever the search jumps to an unrelated structure. A real change of electronic state at a given structure shows against its single point, and is then listed as a doubt."}, "known_errors": ["This sort of step missed our check against measurements. Against 3 measured activation energies of hydrides' and HCl's sticking on Si(001) and Ge(001), with zero-point terms added and the lowest of our mechanisms for each, r²SCAN+rVV10 was off by 0.33 eV on average (98% of their mean size), and too low in each. On the same structures the error was 0.26 eV (77%) in HSE06-D3(BJ), 0.21 eV (62%) in rev-vdW-DF2, 0.19 eV (57%) in RPBE. An apparent activation energy of sticking is only a rough measure of the saddle's energy from the gas.", "In 94 random steps of this kind, a second search with two to four times the tries found a path more than 0.1 eV lower, or one with no barrier, in 6, where barriers averaged 1.0 eV. Six slower ones hadn't ended, and neither search can find a mechanism that wasn't among its routes.", "On our structures, mostly of non-metals, VASP's single points repeated 133 of r²SCAN+rVV10's barriers to 0.008 eV on average (1% of their mean size), and 159 reaction energies to 0.012 eV (1%). A finer k-mesh moved such values by under 0.01 eV on average (under 1%), and by 0.17 eV at most.", "Energies are electronic ones, extrapolated to no smearing, with no zero-point, thermal or entropy terms and no spin–orbit coupling. They hold for this slab and coverage, and the slab's size wasn't varied for this case."], "doubts": ["Some of these results are doubtful; see the notes after them."], "reacting_bonds": {"site_and_mechanism": "Ge₂H₅ goes to a surface Ge atom and H to the other", "bonds_to_form": ["Ge146–Ge15", "H147–Ge11"], "bonds_to_break": ["Ge146–H147"]}, "outcome": "One saddle was found on the path.", "values": [{"quantity": "barrier", "definition": "The energy of the saddle less that of the adsorbed complex. The path itself starts 0.04 eV above the latter, and no barrier between those two was calculated.", "eV": {"r²SCAN+rVV10": 0.34, "HSE06-D3(BJ)": 0.49, "rev-vdW-DF2": 0.42, "RPBE": 0.45}, "agreement": "The slab's 3 methods with dispersion span 0.15 eV, or 44% of r²SCAN+rVV10's value.", "zero_point_term_to_add_eV": {"r²SCAN+rVV10": -0.03}}, {"quantity": "saddle's energy from the gas", "definition": "The energy of the saddle less that of the reactants apart. It's negative where the saddle lies below the gas's level.", "eV": {"r²SCAN+rVV10": -0.36, "HSE06-D3(BJ)": -0.4, "rev-vdW-DF2": -0.26, "RPBE": 0.46}, "agreement": "The slab's 3 methods with dispersion agree on the sign, and span 0.14 eV, or 39% of r²SCAN+rVV10's value. RPBE, without dispersion, has the opposite sign to r²SCAN+rVV10.", "zero_point_term_to_add_eV": {"r²SCAN+rVV10": -0.05}}, {"quantity": "reverse barrier", "definition": "The energy of the saddle less that of the path's end.", "eV": {"r²SCAN+rVV10": 1.5, "HSE06-D3(BJ)": 1.56, "rev-vdW-DF2": 1.31, "RPBE": 1.37}, "agreement": "The slab's 3 methods with dispersion span 0.25 eV, or 17% of r²SCAN+rVV10's value.", "zero_point_term_to_add_eV": {"r²SCAN+rVV10": -0.06}}, {"quantity": "adsorption energy", "definition": "The energy of the adsorbed complex less that of the reactants apart. It's negative where the gas binds, before it reacts. Only places near the reacting sites were searched.", "eV": {"r²SCAN+rVV10": -0.7, "HSE06-D3(BJ)": -0.89, "rev-vdW-DF2": -0.67, "RPBE": 0.01}, "agreement": "The slab's 3 methods with dispersion agree on the sign, and span 0.22 eV, or 31% of r²SCAN+rVV10's value.", "zero_point_term_to_add_eV": {"r²SCAN+rVV10": -0.02}}, {"quantity": "reaction energy", "definition": "The energy of the path's end less that of the reactants apart. It's negative where the step releases energy. The product is the minimum in which this path ends, and may not be the lowest.", "eV": {"r²SCAN+rVV10": -1.86, "HSE06-D3(BJ)": -1.96, "rev-vdW-DF2": -1.57, "RPBE": -0.91}, "agreement": "The slab's 3 methods with dispersion agree on the sign, and span 0.39 eV, or 21% of r²SCAN+rVV10's value. RPBE, without dispersion, has the same sign as r²SCAN+rVV10.", "zero_point_term_to_add_eV": {"r²SCAN+rVV10": 0.01}}, {"quantity": "reaction energy to the lowest product found", "definition": "The same equation's energy, to the lowest product of a separate search over sites and conformers, which a learned potential proposed and DFT relaxed. No path to that product was calculated. This case's series take this value. Its route or site, before it relaxed: Ge₂H₅ goes to a surface Ge atom and H to the other. In it Ge11 is bonded to H147, Si27, Si23 and Si12; Ge15 is bonded to Si31, Si27, Ge146 and Si16; Ge146 is bonded to H149, H148, Ge15 and Ge145; H147 is bonded to Ge11. It's the lower of the two in r²SCAN+rVV10, but in rev-vdW-DF2 and RPBE the product of the plain reaction energy lies lower. It has unpaired, opposed spins, unlike the path's end.", "eV": {"r²SCAN+rVV10": -2.02, "HSE06-D3(BJ)": -2.12, "rev-vdW-DF2": -1.54, "RPBE": -0.81}, "agreement": "The slab's 3 methods with dispersion agree on the sign, and span 0.58 eV, or 29% of r²SCAN+rVV10's value. RPBE, without dispersion, has the same sign as r²SCAN+rVV10."}], "rate_constants": {"about": "log₁₀ of rates in s⁻¹ over one saddle at one site, by harmonic transition-state theory. Each takes its method's energies, and r²SCAN+rVV10's quantum vibrations of the atoms that the zero-point terms cover, with those under 50 cm⁻¹ raised to that. The spread is that of the methods with dispersion. It isn't the whole error, since tunnelling, other paths, anharmonic motion and the other atoms' entropy are left out. None is given where a barrier is too low for the theory, or from a molecule that the method binds by under 3kT. They haven't been checked against measurements, and aren't rates of growth or etching.", "tables": [{"of": "From the gas over the saddle. It's for a free site and an ideal gas at 1 Torr, and holds while adsorbed molecules mostly desorb again. None is given where they would mostly fill the site.", "rates": [{"celsius": 400, "log10_per_second": {"r²SCAN+rVV10": 3.3, "HSE06-D3(BJ)": 3.6, "rev-vdW-DF2": 2.6, "RPBE": -2.8}, "spread_in_decades": 1.0}, {"celsius": 600, "log10_per_second": {"r²SCAN+rVV10": 2.8, "HSE06-D3(BJ)": 3.0, "rev-vdW-DF2": 2.2, "RPBE": -1.9}, "spread_in_decades": 0.8}, {"celsius": 800, "log10_per_second": {"r²SCAN+rVV10": 2.5, "HSE06-D3(BJ)": 2.7, "rev-vdW-DF2": 2.0, "RPBE": -1.3}, "spread_in_decades": 0.7}, {"celsius": 1000, "log10_per_second": {"r²SCAN+rVV10": 2.3, "HSE06-D3(BJ)": 2.5, "rev-vdW-DF2": 1.9, "RPBE": -0.9}, "spread_in_decades": 0.6}]}, {"of": "From the adsorbed complex over the saddle. The molecule can desorb instead, so this doesn't rank gases by how readily they react.", "rates": [{"celsius": 400, "log10_per_second": {"r²SCAN+rVV10": 9.1, "HSE06-D3(BJ)": 7.9, "rev-vdW-DF2": 8.5, "RPBE": null}, "spread_in_decades": 1.2}, {"celsius": 600, "log10_per_second": {"r²SCAN+rVV10": 9.6, "HSE06-D3(BJ)": 8.6, "rev-vdW-DF2": 9.1, "RPBE": null}, "spread_in_decades": 1.0}, {"celsius": 800, "log10_per_second": {"r²SCAN+rVV10": 9.9, "HSE06-D3(BJ)": 9.1, "rev-vdW-DF2": 9.5, "RPBE": null}, "spread_in_decades": 0.8}, {"celsius": 1000, "log10_per_second": {"r²SCAN+rVV10": 10.1, "HSE06-D3(BJ)": 9.5, "rev-vdW-DF2": 9.8, "RPBE": null}, "spread_in_decades": 0.6}]}, {"of": "Backwards from the path's end over the saddle.", "rates": [{"celsius": 400, "log10_per_second": {"r²SCAN+rVV10": 1.9, "HSE06-D3(BJ)": 1.4, "rev-vdW-DF2": 3.3, "RPBE": 2.8}, "spread_in_decades": 1.9}, {"celsius": 600, "log10_per_second": {"r²SCAN+rVV10": 4.4, "HSE06-D3(BJ)": 4.0, "rev-vdW-DF2": 5.5, "RPBE": 5.1}, "spread_in_decades": 1.5}, {"celsius": 800, "log10_per_second": {"r²SCAN+rVV10": 5.9, "HSE06-D3(BJ)": 5.6, "rev-vdW-DF2": 6.8, "RPBE": 6.5}, "spread_in_decades": 1.2}, {"celsius": 1000, "log10_per_second": {"r²SCAN+rVV10": 7.0, "HSE06-D3(BJ)": 6.8, "rev-vdW-DF2": 7.8, "RPBE": 7.5}, "spread_in_decades": 1.0}]}]}, "notes": ["HSE06-D3(BJ)'s values are less sure, since the program warned of the surface before the step, the saddle, the path's end and the adsorbed complex (dispersion reference change)."], "states": {"about": "All of these are r²SCAN+rVV10's, unless a key names another method. An atom's number is its place in the cell, and a bonded neighbour is any atom within about 1.3 times the sum of the covalent radii, which at a saddle can be a mere contact. Energies count from the surface before the step, with any arriving gas far away. An imaginary wavenumber is from DFT's curvature along a direction that the optimiser's model gave, so its size is a lower limit. Stiff vibrations are the harmonic ones above 1300 cm⁻¹, of the atoms around the reacting bonds alone. Bader's charges are left out where their basins were doubtful, and on a slab with covalent bonds between like atoms, where their signs can mislead. Löwdin's are on another scale, and are too positive by the electrons that their orbitals miss, as their mean shows. A slab's gap and edges are those of the whole thin slab at its k-points, surface states and underside included, so they aren't the material's own. Those points omit Γ, so they can overstate even the slab's gap, and serve only to compare states. Where a molecule has no bound empty level, its LUMO is a state of its box. The dipole is the whole cell's, and is positive where its positive end is on top.", "in_order": [{"state": "the surface before the step", "is": "a minimum", "bonded_neighbours_Å": {"Ge11": "Si27 2.38, Si23 2.38, Si12 2.41", "Ge15": "Si16 2.45, Si27 2.46, Si31 2.46"}, "loewdin_charges_e": {"Ge11": 0.17, "Ge15": -0.16, "mean of all atoms": 0.04}, "gap_eV": {"r²SCAN+rVV10": 0.61, "HSE06-D3(BJ)": 0.99}, "band_edges_from_the_vacuum_eV": {"r²SCAN+rVV10": {"highest_filled": -5.33, "lowest_empty": -4.73}, "HSE06-D3(BJ)": {"highest_filled": -5.49, "lowest_empty": -4.51}}, "dipole_e_Å": -0.3}, {"state": "the arriving gas", "is": "a molecule of Ge₂H₆", "lengths_Å": {"Ge146–H147": 1.52}, "stiff_vibrations_per_cm": [2136, 2141, 2145, 2146, 2155, 2156], "bonded_neighbours_Å": {"Ge146": "H148 1.52, H149 1.52, H147 1.52, Ge145 2.40", "H147": "Ge146 1.52"}, "loewdin_charges_e": {"Ge146": 0.28, "H147": -0.04, "mean of all atoms": 0.04}, "homo_lumo_gap_eV": {"r²SCAN+rVV10": 6.99, "HSE06-D3(BJ)": 7.16}}, {"state": "the adsorbed complex", "is": "a minimum off the path, the lowest that was found with the gas whole, which may lie at another site", "energy_eV": -0.7, "lengths_Å": {"Ge146–H147": 1.56, "H152–Si10": 1.81, "H147–Ge11": 2.11}, "stiff_vibrations_per_cm": [1763, 1889, 2133, 2146, 2163, 2171], "bonded_neighbours_Å": {"Si10": "H152 1.81, Si26 2.35, Si22 2.35, Si9 2.40", "Ge11": "Si27 2.39, Si23 2.39, Si12 2.45", "Ge146": "H149 1.52, H148 1.52, H147 1.56, Ge145 2.41", "H147": "Ge146 1.56", "H152": "Ge145 1.60, Si10 1.81"}, "loewdin_charges_e": {"Si10": 0.23, "Ge11": 0.14, "Ge146": 0.34, "H147": -0.06, "H152": -0.07, "mean of all atoms": 0.04}, "gap_eV": {"r²SCAN+rVV10": 0.74, "HSE06-D3(BJ)": 1.12}, "dipole_e_Å": 0.27, "other_bonds_since_the_reactants": "Si10–H152 formed"}, {"state": "the path's start", "is": "a minimum", "energy_eV": -0.66, "lengths_Å": {"Ge146–Ge15": 4.11, "H147–Ge11": 3.55, "Ge146–H147": 1.52}, "other_bonds_since_the_reactants": "Si16–H151 formed"}, {"state": "the saddle", "is": "a saddle", "energy_eV": -0.36, "lengths_Å": {"Ge146–Ge15": 2.93, "H147–Ge11": 1.84, "Ge146–H147": 1.73}, "angles_deg": {"H147–Ge146–Ge15": 73, "Ge146–H147–Ge11": 151}, "imaginary_wavenumber_per_cm": 150, "stiff_vibrations_per_cm": [1593, 2046, 2077, 2103, 2119], "bonded_neighbours_Å": {"Ge11": "H147 1.84, Si27 2.38, Si23 2.42, Si12 2.48", "Ge15": "Si27 2.38, Si31 2.43, Si16 2.45, Ge146 2.93", "Ge146": "H149 1.53, H148 1.54, H147 1.73, Ge145 2.43, Ge15 2.93", "H147": "Ge146 1.73, Ge11 1.84"}, "loewdin_charges_e": {"Ge11": 0.09, "Ge15": -0.15, "Ge146": 0.28, "H147": -0.05, "mean of all atoms": 0.04}, "gap_eV": {"r²SCAN+rVV10": 0.63, "HSE06-D3(BJ)": 1.0}, "dipole_e_Å": 0.13, "other_bonds_since_the_reactants": "Si16–H151 formed"}, {"state": "the path's end", "is": "a minimum", "energy_eV": -1.86, "lengths_Å": {"Ge146–Ge15": 2.43, "H147–Ge11": 1.54, "Ge146–H147": 4.04}, "stiff_vibrations_per_cm": [1594, 2036, 2116, 2136, 2140, 2166], "bonded_neighbours_Å": {"Ge11": "H147 1.54, Si27 2.39, Si23 2.40, Si12 2.50", "Ge15": "Si31 2.39, Si27 2.39, Si16 2.44, Ge146 2.43", "Ge146": "H148 1.52, H149 1.53, Ge145 2.41, Ge15 2.43", "H147": "Ge11 1.54"}, "loewdin_charges_e": {"Ge11": 0.02, "Ge15": -0.06, "Ge146": 0.21, "H147": -0.03, "mean of all atoms": 0.04}, "gap_eV": {"r²SCAN+rVV10": 0.54, "HSE06-D3(BJ)": 0.89}, "dipole_e_Å": 0.22, "other_bonds_since_the_reactants": "Si16–H151 formed"}]}, "structures": {"about": "Positions in Å of the reacting groups and the atoms that hold them, with the vacuum along +z. The slab is periodic in its plane, so two bonded atoms may be printed a cell apart. The minima and saddles are r²SCAN+rVV10's.", "the path's start": "Ge11 8.67 7.69 14.60; Si12 10.98 7.71 15.27; Ge15 8.28 11.55 15.40; Si16 10.67 11.52 14.72; Si23 7.80 5.63 13.80; Si27 7.79 9.75 13.80; Si31 7.80 13.35 13.80; Ge145 11.26 11.69 17.74; Ge146 10.06 9.84 18.69; H147 9.00 9.36 17.72; H148 11.06 8.74 19.01; H149 9.42 10.36 19.97; H150 12.70 11.88 18.23; H151 11.58 11.33 16.18; H152 10.53 13.02 17.67", "the saddle": "Ge11 8.59 7.76 14.85; Si12 11.02 7.74 15.31; Ge15 8.34 11.41 15.10; Si16 10.75 11.49 14.69; Si23 7.79 5.69 13.87; Si27 7.80 9.63 13.62; Si31 7.76 13.39 13.82; Ge145 10.53 11.33 17.72; Ge146 8.58 9.88 17.59; H147 8.15 8.76 16.33; H148 9.02 8.70 18.47; H149 7.43 10.58 18.32; H150 11.76 11.05 18.60; H151 11.34 11.25 16.27; H152 10.18 12.82 17.72", "the path's end": "Ge11 8.48 7.66 15.07; Si12 10.96 7.71 15.35; Ge15 8.40 11.53 14.94; Si16 10.82 11.51 14.66; Si23 7.82 5.71 13.82; Si27 7.79 9.54 13.76; Si31 7.77 13.48 13.72; Ge145 10.65 11.60 17.84; Ge146 8.28 11.60 17.37; H147 7.78 7.70 16.44; H148 7.65 10.39 18.03; H149 7.68 12.89 17.94; H150 11.30 10.38 18.48; H151 11.30 11.50 16.31; H152 11.30 12.90 18.31"}, "notes_on_the_results": {"doubts": ["The program warned of the lowest product in HSE06-D3(BJ) (dispersion reference change)."]}, "run_times": ["relaxations with the learned potential PET-MAD and D3(BJ) (144 atoms): 35 s on 8 vCPUs (Intel Xeon).", "r²SCAN+rVV10 relaxation in our DFT code, with the learned potential PET-MAD choosing the steps, 18 runs (144 to 155 atoms): 87 to 8,186 s each on 16 vCPUs (AMD EPYC, Intel Xeon).", "r²SCAN+rVV10 single point in our DFT code, with a search for lower electronic states, 19 runs (144 to 152 atoms): 112 to 576 s each on 16 vCPUs (AMD EPYC, Intel Xeon, Intel Xeon 6975P-C).", "search for the step's paths with the learned potential PET-MAD and D3(BJ) (152 atoms): 4,511 s on 16 vCPUs (AMD EPYC).", "r²SCAN+rVV10 relaxation of a molecule in our DFT code, with the learned potential PET-MAD choosing the steps (8 atoms): 21 s on 8 vCPUs (AMD EPYC).", "r²SCAN+rVV10 single point of a molecule in our DFT code, with a search for lower electronic states (8 atoms): 20 s on 8 vCPUs (AMD EPYC).", "r²SCAN+rVV10 search for saddles and their ends in our DFT code, with the learned potential PET-MAD choosing the steps (152 atoms): 1,379 s on 16 vCPUs (AMD EPYC).", "rev-vdW-DF2 single point of a molecule in our DFT code, with a search for lower electronic states (8 atoms): 14 s on 8 vCPUs (AMD EPYC).", "RPBE single point of a molecule in our DFT code, with a search for lower electronic states (8 atoms): 6 s on 8 vCPUs (AMD EPYC).", "HSE06-D3(BJ) single point of a molecule in our DFT code, with a search for lower electronic states (8 atoms): 18 s on 8 vCPUs (AMD EPYC).", "rev-vdW-DF2 single point in our DFT code, with a search for lower electronic states, 2 runs (144 to 152 atoms): 62 to 408 s each on 16 vCPUs (AMD EPYC).", "RPBE single point in our DFT code, with a search for lower electronic states, 2 runs (144 to 152 atoms): 46 to 121 s each on 16 vCPUs (AMD EPYC).", "HSE06-D3(BJ) single point in our DFT code, with a search for lower electronic states (144 atoms): 23 s on one H200.", "rev-vdW-DF2 single points on 3 structures in our DFT code, with a search for lower electronic states (152 atoms): 267 s on 16 vCPUs (AMD EPYC).", "RPBE single points on 3 structures in our DFT code, with a search for lower electronic states (152 atoms): 253 s on 16 vCPUs (Intel Xeon).", "HSE06-D3(BJ) single points on 3 structures in our DFT code, with a search for lower electronic states (152 atoms): 69 s on one H100.", "r²SCAN+rVV10 force constants by finite differences in our DFT code, 4 runs (144 to 152 atoms): 535 to 1,502 s each on 16 vCPUs (AMD EPYC).", "r²SCAN+rVV10 force constants by finite differences in our DFT code (8 atoms): 106 s on 8 vCPUs (AMD EPYC).", "search for the lowest product with the learned potential PET-MAD and D3(BJ) (152 atoms): 575 s on 16 vCPUs (AMD EPYC).", "HSE06-D3(BJ) single point in our DFT code, with a search for lower electronic states (152 atoms): 588 s on 16 vCPUs (AMD EPYC)."]}